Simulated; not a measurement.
{"formula": "Sr2Ge2Se5", "space_group": "P2_1/c", "property": "point defect", "of": {"defect": "Br on Se's site", "site": ["Se", "4e", 0.3224, 0.5079, 0.286]}, "method": {"name": "r²SCAN+rVV10 supercell at one k-point, searched from several starting structures in PBEsol, corrected for its size, and set against HSE06's band edges", "program": "VASP 6.6.1, with our DFT code for the band edges and the permittivity, and pydefect 0.10.1 for the correction"}, "notes": ["Charges from +1 to −1 were calculated, in a supercell of 72 atoms whose images lie 12.1 Å apart. There, at one mean-value k-point, away from Γ, VASP relaxed twelve defect structures with PBEsol, and then, with r²SCAN+rVV10, the best at each charge that the defect held. A relaxation stops, often at its first step in the second functional, once it is predicted to gain under 4 meV more in the first or 8 meV in the second, and that gain is counted. One that runs out of steps may have up to 50 meV left. The size correction (after Kumagai and Oba) uses a static permittivity of 11.5 to 15.6 by axis. Of three sites it is on the one that is lowest at a charge of +1, by 0.54 and 0.73 eV in PBEsol. Its other charges were started only there, and on another site its levels may differ. Of the five sites that Se has, only three were calculated.", "Only the nearest neighbours are listed, so longer bonds may be left out.", "The remaining notes are on the crystal's structure and ground state.", "The gap in r²SCAN+rVV10 is typically 20 to 30% too narrow, by our tests."], "caution": "Some of these results are doubtful; see the notes after them.", "structure": {"cell": {"a": 8.451, "b": 12.29, "c": 12.094, "beta": 130.58}, "sites": [["Sr", "4e", 0.0142, 0.1625, 0.4685], ["Sr", "4e", 0.4597, 0.6971, 0.5211], ["Ge", "4e", 0.1589, 0.0507, 0.1638], ["Ge", "4e", 0.4861, 0.0195, 0.6879], ["Se", "4e", 0.0656, 0.2056, 0.2214], ["Se", "4e", 0.0996, 0.0887, 0.9406], ["Se", "4e", 0.253, 0.5575, 0.9575], ["Se", "4e", 0.3224, 0.5079, 0.286], ["Se", "4e", 0.4776, 0.7125, 0.7928]], "relaxed_in": "r²SCAN+rVV10", "starting_structure": "a calculated one from the Materials Project"}, "values": {"host_band_gap_eV": 2.15, "stable_charges": [1, -1], "further_charges_may_be_stable": true, "transition_levels": [{"charges": "+1/-1", "above_valence_band_eV": 1.88, "below_conduction_band_eV": 0.27}], "formation_energy_with_fermi_level_at_valence_band_top_eV": {"+1": -0.9, "-1": 2.85}, "formation_energy_with_fermi_level_in_mid_gap_eV": 0.17, "growth_for_these_energies": {"favours_the_defect": "most", "chemical_potentials_from_elements_at_0_K_eV": {"Br": -1.42, "Se": -0.48}, "in_equilibrium_with": ["elemental Ge", "solid GeSe from Alexandria", "solid SrBr₂ from the Materials Project"]}}, "ground_state": {"method": "r²SCAN+rVV10", "program": "our DFT code", "energy_above_hull_meV_per_atom": 0, "magnetic_order": "none"}, "notes_on_the_results": {"notes": ["Aligned by the mean electrostatic potential, HSE06's valence-band top lies 0.30 eV below r²SCAN+rVV10's, and its conduction-band bottom 0.21 eV above r²SCAN+rVV10's, whose gap is 1.63 eV with the supercell's settings. Unless it is said below, a deep level stays put while those edges move, so its depth changes by that edge's shift.", "The level (+1/−1) is where those two charges cross, but the charge 0 may be stable between them, since the search for a trapped electron found only one that has at most a quarter of its orbital on any one atom, and whose depth this method can't give. The charge of −1 may not be stable at all, since the state at a charge of 0 may lie lower.", "At a charge of +1, it has 3 Sr at 3.07 to 3.14 Å, 1 Ge at 3.40 Å and 4 Se at 3.54 to 3.72 Å, where Se had 1 Ge at 2.36 Å, 3 Sr at 3.10 to 3.25 Å and 4 Se at 3.61 to 3.84 Å, and one Ge atom has moved 1.0 Å away from the defect's site. At a charge of −1, it has 1 Ge at 2.89 Å, 4 Sr at 3.10 to 3.48 Å and 2 Se at 3.37 to 3.45 Å, where Se had 1 Ge at 2.36 Å and 4 Sr at 3.10 to 3.59 Å, and lies 0.6 Å off the site, and one Ge atom has moved 1.1 Å off its site.", "These further numbers aren't settled. A state at a charge of 0 isn't counted, since a carrier might trap itself more deeply. If it is counted, then by r²SCAN+rVV10's own states, at +1, 0 and −1, (+1/0) lies 0.27 eV inside the conduction band. At a charge of 0 the search for a trapped electron found one that is bound by 0.23 eV, but only 20% of it lies on its leading atom. The distortion that traps the electron costs 0.45 eV, so that its light would peak at 1.47 eV.", "Br₂ is taken as no richer than at 1000 K and 1 bar, and all else is at 0 K. With the Fermi level less than 0.90 eV above the valence-band top its energy is below zero, so it would form until it had pushed the Fermi level back."], "on_the_method": {"known_error": "Twenty donors' levels were 0.15 eV from measured ones on average, but the seven deeper than 0.1 eV were 0.4 off and the worst 1.4; formation energies were 0.5 eV off for Schottky and Frenkel pairs, nearly all in halides, and a like calculation of neutral oxygen vacancies was 0.8 eV off."}}, "run_times": {"this_property": ["Our DFT code, r²SCAN single point (36 atoms, 12 k-points): 48 s on 4 vCPUs (AMD EPYC).", "Our DFT code, r²SCAN single point (36 atoms, 54 k-points): 38 s on 16 vCPUs (AMD EPYC).", "Our DFT code, r²SCAN single point with band energies, 3 runs (36 atoms, 12 k-points): from 33 s (bands at 29 k-points) to 57 s (bands at 54 k-points) on 16 vCPUs (AMD EPYC), summing to 2.0 min.", "Our DFT code, HSE06 single point with band energies (36 atoms, 8 k-points, bands at 2 k-points): 6.0 min on 32 vCPUs (AMD EPYC).", "Our DFT code, r²SCAN single point with band energies (36 atoms, 24 k-points, bands at 4 k-points): 19 s on 16 vCPUs (AMD EPYC).", "Our DFT code, r²SCAN DFPT Γ-point phonons, permittivity and Born charges with their ground state (36 atoms, 24 k-points, further k-points of its own for the field's response): 7.3 min on 16 vCPUs (AMD EPYC).", "pydefect, finite-size charge corrections, 27 runs: 2 to 5 s each on 4 vCPUs (AMD EPYC), summing to 70 s.", "Its runs, timed or not, include those on the perfect crystal, and any on an element, but not those behind its hull of competing phases."]}}